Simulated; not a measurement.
{"material": "monolayer ZrS₃ on PdTe₂", "family": "contacts to monolayer semiconductors", "design": {"channel": "ZrS3", "contact": "PdTe2", "face": null}, "system": "monolayer ZrS₃ on PdTe₂", "channel": "ZrS₃", "contact": "PdTe₂", "contact_structure": "1T", "contact_face": "(0001)", "method": "One unstrained sheet on a slab of the contact, relaxed in r²SCAN+rVV10 by our DFT code, with 0.1 eV of Gaussian smearing, from a structure that the learned potential PET-MAD had chosen and relaxed. The free sheet's HSE06 band edges, with spin–orbit shifts from r²SCAN in VASP, are placed by the electrostatic potential at the sheet's innermost atoms. The values are the cells' weighted mean.", "check_against_measurements": {"summary": "Against published spectra of 18 monolayers on clean conductors (such as those of Bruix et al.), hole barriers were 0.20 eV off (root mean square, and 0.64 at worst), and the change from one channel to another 0.13 eV off, while three monolayer transistors' electron barriers (Xing et al. and Liu et al.) were 0.16 to 0.63 eV under the calculated ones. The change from one contact to another is much less sure: in those spectra it was 0.23 eV off, no better than predicting no change (0.20), and in devices, mostly of thicker flakes that were calculated as one sheet, it was 0.34 eV off against 0.42, a gain that rests on one laboratory's series, with only 5 of 14 large calculated changes measured at half their size or more. One more measured contact gave no result, as its relaxation didn't settle. A later comparison, with one spectrum each of MoSSe, WSSe, PtTe₂, phosphorene, arsenene and PbI₂ (such as that of Sakano et al.), was worse: their hole barriers were 0.38 eV off (0.73 for phosphorene), and a change of channel 0.41 eV, against 0.73 for predicting none. Beyond those, only the dichalcogenides of Mo and W, PtSe₂, InSe and GaSe were compared. The other properties, the metallic compounds and most of the other contacts weren't.", "properties": {"electron barrier": {"bar": "missed, with an error of 0.23 eV in a change of contact in spectra, against 0.20 for predicting no change, though it met the bar in devices and, over all the spectra, for a change of channel", "least_change_taken_as_resolved": "0.45 eV"}, "hole barrier": {"bar": "missed, with an error of 0.23 eV in a change of contact in spectra, against 0.20 for predicting no change, though it met the bar in devices and, over all the spectra, for a change of channel", "least_change_taken_as_resolved": "0.45 eV"}}, "failed": {"a barrier's change between two contacts, against spectra": "an error in a change of 0.23 eV, against a bar of 0.40 and 0.20 for predicting no change, though it beat that against devices"}}, "limits": "This is an ideal, clean and static contact to an undoped sheet, unlike a metal that is evaporated straight onto one. The free sheet's edges are moved rigidly, which leaves out the contact's screening of the gap and the mixing of their states. Barriers read from transistors can be far lower. Only pure Fe, Co and Ni have spin, and no charge density wave is looked for, though a contact's free top layer can relax into one. The sheet can shift one thin slab's work function by up to about 0.3 eV.", "definitions": "The electron barrier is the sheet's conduction edge less the Fermi level, and the hole barrier the Fermi level less its valence edge. The spacing is between the two facing planes of atoms. The work of separation parts the two without letting either relax.", "free_sheet": {"structure": "ZrSe₃ type", "lattice_A": [3.635, 5.155], "ionisation_energy_eV": 6.634, "electron_affinity_eV": 4.61}, "values": {"electron_barrier_eV": 0.253, "hole_barrier_eV": 1.771, "work_function_of_slab_underside_eV": 4.792, "vacuum_level_change_on_adding_sheet_eV": 0.069, "rigid_work_of_separation_J_per_m2": 0.288, "spacing_between_outer_planes_A": 3.387}, "cells": [{"contact_thickness": "2 layers", "contact_strains": [0.0363, 0.0182], "area_A2": 74.94, "weight": 0.155, "values": {"electron_barrier_eV": 0.226, "hole_barrier_eV": 1.798, "work_function_of_slab_underside_eV": 4.784, "vacuum_level_change_on_adding_sheet_eV": 0.056, "rigid_work_of_separation_J_per_m2": 0.315, "spacing_between_outer_planes_A": 3.224}, "largest_force_eV_per_A": 0.01, "structure_from_learned_potential": {"cell_A": [[-7.269, 0.0, 0.0], [-3.635, -10.31, 0.0], [0.0, 0.0, 30.85]], "symbols": ["Zr", "Zr", "S", "S", "S", "S", "S", "S", "Zr", "Zr", "S", "S", "S", "S", "S", "S", "Zr", "Zr", "S", "S", "S", "S", "S", "S", "Zr", "Zr", "S", "S", "S", "S", "S", "S", "Te", "Te", "Te", "Te", "Te", "Pd", "Pd", "Pd", "Pd", "Pd", "Te", "Te", "Te", "Te", "Te", "Te", "Te", "Te", "Te", "Te", "Pd", "Pd", "Pd", "Pd", "Pd", "Te", "Te", "Te", "Te", "Te"], "positions_A": [[-12.752, -12.64, 22.282], [-10.938, -10.062, 19.505], [-12.755, -11.093, 17.912], [-10.937, -11.607, 23.85], [-12.758, -9.026, 17.916], [-10.935, -8.518, 23.85], [-12.753, -10.062, 21.358], [-10.934, -7.484, 20.403], [-9.118, -12.639, 22.284], [-7.304, -10.059, 19.504], [-9.115, -11.09, 17.907], [-7.301, -11.607, 23.85], [-9.129, -9.023, 17.922], [-7.3, -8.519, 23.849], [-9.119, -10.062, 21.358], [-7.301, -7.483, 20.403], [-9.118, -7.484, 22.283], [-7.304, -4.903, 19.502], [-9.112, -5.935, 17.899], [-7.302, -6.452, 23.85], [-9.135, -3.868, 17.922], [-7.301, -3.364, 23.85], [-9.118, -4.908, 21.356], [-7.299, -2.329, 20.403], [-5.483, -7.483, 22.282], [-3.67, -4.909, 19.504], [-5.492, -5.941, 17.914], [-3.667, -6.451, 23.849], [-5.484, -3.874, 17.909], [-3.665, -3.364, 23.85], [-5.485, -4.906, 21.357], [-3.667, -2.33, 20.404], [-7.318, -4.124, 14.701], [-3.684, -2.065, 14.731], [-0.044, 0.008, 14.703], [-7.321, -8.228, 14.724], [-3.687, -6.184, 14.708], [-6.09, -6.18, 13.404], [-2.458, -4.12, 13.412], [-6.091, -2.058, 13.415], [-6.095, -10.303, 13.426], [-9.724, -8.241, 13.409], [-4.866, -4.115, 12.118], [-1.235, -2.052, 12.128], [-8.499, -10.305, 12.126], [-4.868, -8.247, 12.123], [-8.501, -6.178, 12.116], [-7.269, -4.124, 9.606], [-3.635, -2.062, 9.606], [0.0, 0.0, 9.606], [-7.269, -8.248, 9.606], [-3.635, -6.186, 9.606], [-6.058, -6.186, 8.312], [-2.423, -4.124, 8.312], [-6.058, -2.062, 8.312], [-6.058, -10.31, 8.312], [-9.692, -8.248, 8.312], [-4.846, -4.124, 7.0], [-1.212, -2.062, 7.0], [-8.481, -10.31, 7.0], [-4.846, -8.248, 7.0], [-8.481, -6.186, 7.0]]}, "structure_after_dft": {"cell_A": [[-7.269, 0.0, 0.0], [-3.635, -10.31, 0.0], [0.0, 0.0, 30.85]], "symbols": ["Zr", "Zr", "S", "S", "S", "S", "S", "S", "Zr", "Zr", "S", "S", "S", "S", "S", "S", "Zr", "Zr", "S", "S", "S", "S", "S", "S", "Zr", "Zr", "S", "S", "S", "S", "S", "S", "Te", "Te", "Te", "Te", "Te", "Pd", "Pd", "Pd", "Pd", "Pd", "Te", "Te", "Te", "Te", "Te", "Te", "Te", "Te", "Te", "Te", "Pd", "Pd", "Pd", "Pd", "Pd", "Te", "Te", "Te", "Te", "Te"], "positions_A": [[-12.754, -12.636, 22.249], [-10.936, -10.061, 19.493], [-12.751, -11.094, 17.912], [-10.936, -11.6, 23.817], [-12.745, -9.024, 17.91], [-10.936, -8.517, 23.818], [-12.756, -10.059, 21.356], [-10.935, -7.483, 20.379], [-9.118, -12.636, 22.25], [-7.301, -10.057, 19.484], [-9.119, -11.092, 17.91], [-7.301, -11.601, 23.819], [-9.126, -9.021, 17.917], [-7.301, -8.516, 23.82], [-9.115, -10.059, 21.356], [-7.301, -7.48, 20.378], [-9.118, -7.482, 22.25], [-7.302, -4.9, 19.49], [-9.109, -5.935, 17.906], [-7.301, -6.445, 23.818], [-9.124, -3.865, 17.917], [-7.301, -3.361, 23.818], [-9.12, -4.905, 21.356], [-7.3, -2.326, 20.379], [-5.484, -7.481, 22.249], [-3.667, -4.909, 19.486], [-5.493, -5.944, 17.92], [-3.666, -6.447, 23.819], [-5.478, -3.874, 17.906], [-3.666, -3.362, 23.819], [-5.482, -4.904, 21.356], [-3.667, -2.327, 20.377], [-7.327, -4.119, 14.678], [-3.696, -2.058, 14.708], [-0.054, 0.012, 14.677], [-7.331, -8.23, 14.696], [-3.697, -6.178, 14.684], [-6.103, -6.174, 13.378], [-2.471, -4.113, 13.385], [-6.101, -2.051, 13.387], [-6.107, -10.298, 13.394], [-9.737, -8.235, 13.38], [-4.882, -4.109, 12.092], [-1.253, -2.048, 12.097], [-8.516, -10.299, 12.096], [-4.887, -8.239, 12.093], [-8.519, -6.173, 12.09], [-7.269, -4.124, 9.67], [-3.635, -2.062, 9.67], [0.0, 0.0, 9.67], [-7.269, -8.248, 9.67], [-3.635, -6.186, 9.67], [-6.058, -6.186, 8.379], [-2.423, -4.124, 8.379], [-6.058, -2.062, 8.379], [-6.058, -10.31, 8.379], [-9.692, -8.248, 8.379], [-4.846, -4.124, 7.068], [-1.212, -2.062, 7.068], [-8.481, -10.31, 7.068], [-4.846, -8.248, 7.068], [-8.481, -6.186, 7.068]]}}, {"contact_thickness": "2 layers", "contact_strains": [0.023, -0.033], "area_A2": 168.62, "weight": 0.845, "values": {"electron_barrier_eV": 0.258, "hole_barrier_eV": 1.766, "work_function_of_slab_underside_eV": 4.794, "vacuum_level_change_on_adding_sheet_eV": 0.072, "rigid_work_of_separation_J_per_m2": 0.283, "spacing_between_outer_planes_A": 3.418}, "largest_force_eV_per_A": 0.01, "structure_from_learned_potential": {"cell_A": [[-10.904, 0.0, 0.0], [-3.635, -15.464, 0.0], [0.0, 0.0, 31.553]], "symbols": ["Zr", "Zr", "S", "S", "S", "S", "S", "S", "Zr", "Zr", "S", "S", "S", "S", "S", "S", "Zr", "Zr", "S", "S", "S", "S", "S", "S", "Zr", "Zr", "S", "S", "S", "S", "S", "S", "Zr", "Zr", "S", "S", "S", "S", "S", "S", "Zr", "Zr", "S", "S", "S", "S", "S", "S", "Zr", "Zr", "S", "S", "S", "S", "S", "S", "Zr", "Zr", "S", "S", "S", "S", "S", "S", "Zr", "Zr", "S", "S", "S", "S", "S", "S", "Te", "Te", "Te", "Te", "Te", "Te", "Te", "Te", "Te", "Te", "Te", "Te", "Pd", "Pd", "Pd", "Pd", "Pd", "Pd", "Pd", "Pd", "Pd", "Pd", "Pd", "Pd", "Te", "Te", "Te", "Te", "Te", "Te", "Te", "Te", "Te", "Te", "Te", "Te", "Te", "Te", "Te", "Te", "Te", "Te", "Te", "Te", "Te", "Te", "Te", "Te", "Pd", "Pd", "Pd", "Pd", "Pd", "Pd", "Pd", "Pd", "Pd", "Pd", "Pd", "Pd", "Te", "Te", "Te", "Te", "Te", "Te", "Te", "Te", "Te", "Te", "Te", "Te"], "positions_A": [[-11.413, -10.55, 22.964], [-9.584, -7.975, 20.182], [-11.399, -9.003, 18.586], [-9.595, -9.518, 24.53], [-11.39, -6.935, 18.59], [-9.588, -6.444, 24.54], [-11.403, -7.976, 22.035], [-9.582, -5.401, 21.099], [-11.404, -5.404, 22.973], [-9.584, -2.819, 20.211], [-11.389, -3.878, 18.655], [-9.589, -4.379, 24.544], [-11.406, -1.811, 18.597], [-9.596, -1.273, 24.553], [-11.401, -2.82, 22.066], [-9.599, -0.241, 21.11], [-7.778, -10.551, 22.962], [-5.946, -7.978, 20.177], [-7.767, -8.994, 18.569], [-5.962, -9.518, 24.53], [-7.76, -6.929, 18.611], [-5.952, -6.445, 24.541], [-7.765, -7.981, 22.034], [-5.95, -5.403, 21.094], [-7.768, -5.407, 22.974], [-5.952, -2.824, 20.212], [-7.762, -3.834, 18.597], [-5.954, -4.379, 24.544], [-7.766, -1.765, 18.656], [-5.961, -1.275, 24.552], [-7.768, -2.825, 22.066], [-5.96, -0.243, 21.11], [-7.779, -0.241, 22.983], [-5.981, 2.332, 20.193], [-7.816, 1.284, 18.628], [-5.964, 0.791, 24.551], [-7.804, 3.351, 18.591], [-5.962, 3.88, 24.532], [-7.79, 2.336, 22.05], [-5.963, 4.912, 21.085], [-4.143, -10.55, 22.963], [-2.314, -7.97, 20.176], [-4.117, -9.011, 18.581], [-2.327, -9.518, 24.532], [-4.136, -6.945, 18.58], [-2.318, -6.444, 24.539], [-4.131, -7.978, 22.033], [-2.319, -5.4, 21.097], [-4.135, -5.406, 22.974], [-2.314, -2.818, 20.213], [-4.114, -3.832, 18.605], [-2.32, -4.378, 24.543], [-4.143, -1.766, 18.658], [-2.326, -1.274, 24.553], [-4.133, -2.825, 22.066], [-2.326, -0.242, 21.107], [-4.143, -0.242, 22.984], [-2.351, 2.334, 20.192], [-4.17, 1.316, 18.575], [-2.33, 0.792, 24.552], [-4.181, 3.384, 18.626], [-2.327, 3.88, 24.531], [-4.157, 2.333, 22.048], [-2.326, 4.911, 21.084], [-0.51, -0.24, 22.985], [1.286, 2.339, 20.198], [-0.529, 1.29, 18.622], [1.306, 0.793, 24.552], [-0.549, 3.356, 18.595], [1.307, 3.881, 24.531], [-0.525, 2.338, 22.049], [1.309, 4.914, 21.084], [-7.948, -2.378, 15.087], [-3.998, -1.083, 15.113], [-0.041, 0.176, 15.132], [-8.88, -6.235, 15.162], [-4.94, -4.964, 15.144], [-0.997, -3.664, 15.108], [-9.735, -10.128, 15.2], [-5.816, -8.818, 15.18], [-1.898, -7.536, 15.16], [-10.619, -13.986, 15.134], [-6.678, -12.697, 15.15], [-2.76, -11.4, 15.188], [-7.238, -4.588, 13.745], [-3.305, -3.292, 13.741], [-10.256, -2.005, 13.718], [-8.124, -8.441, 13.803], [-4.195, -7.159, 13.77], [-11.174, -5.87, 13.758], [-8.995, -12.301, 13.778], [-5.065, -11.008, 13.792], [-12.04, -9.733, 13.8], [-6.305, -0.705, 13.723], [-5.984, -14.883, 13.745], [-12.947, -13.59, 13.782], [-5.61, -2.913, 12.376], [-1.667, -1.62, 12.377], [-8.621, -0.308, 12.383], [-6.501, -6.785, 12.411], [-2.576, -5.487, 12.395], [-9.541, -4.212, 12.378], [-7.37, -10.612, 12.432], [-3.434, -9.342, 12.424], [-10.422, -8.063, 12.425], [-8.291, -14.484, 12.39], [-4.345, -13.191, 12.416], [-11.309, -11.912, 12.43], [-7.875, -2.577, 9.761], [-3.938, -1.289, 9.761], [0.0, 0.0, 9.761], [-8.784, -6.444, 9.761], [-4.846, -5.155, 9.761], [-0.909, -3.866, 9.761], [-9.692, -10.31, 9.761], [-5.755, -9.021, 9.761], [-1.817, -7.732, 9.761], [-10.601, -14.176, 9.761], [-6.664, -12.887, 9.761], [-2.726, -11.598, 9.761], [-7.168, -4.725, 8.395], [-3.231, -3.436, 8.395], [-10.197, -2.148, 8.395], [-8.077, -8.591, 8.395], [-4.14, -7.303, 8.395], [-11.106, -6.014, 8.395], [-8.986, -12.457, 8.395], [-5.048, -11.169, 8.395], [-12.014, -9.88, 8.395], [-6.26, -0.859, 8.395], [-5.957, -15.035, 8.395], [-12.923, -13.746, 8.395], [-5.553, -3.007, 7.0], [-1.615, -1.718, 7.0], [-8.582, -0.43, 7.0], [-6.462, -6.873, 7.0], [-2.524, -5.584, 7.0], [-9.49, -4.296, 7.0], [-7.37, -10.739, 7.0], [-3.433, -9.45, 7.0], [-10.399, -8.162, 7.0], [-8.279, -14.605, 7.0], [-4.341, -13.317, 7.0], [-11.308, -12.028, 7.0]]}, "structure_after_dft": {"cell_A": [[-10.904, 0.0, 0.0], [-3.635, -15.464, 0.0], [0.0, 0.0, 31.553]], "symbols": ["Zr", "Zr", "S", "S", "S", "S", "S", "S", "Zr", "Zr", "S", "S", "S", "S", "S", "S", "Zr", "Zr", "S", "S", "S", "S", "S", "S", "Zr", "Zr", "S", "S", "S", "S", "S", "S", "Zr", "Zr", "S", "S", "S", "S", "S", "S", "Zr", "Zr", "S", "S", "S", "S", "S", "S", "Zr", "Zr", "S", "S", "S", "S", "S", "S", "Zr", "Zr", "S", "S", "S", "S", "S", "S", "Zr", "Zr", "S", "S", "S", "S", "S", "S", "Te", "Te", "Te", "Te", "Te", "Te", "Te", "Te", "Te", "Te", "Te", "Te", "Pd", "Pd", "Pd", "Pd", "Pd", "Pd", "Pd", "Pd", "Pd", "Pd", "Pd", "Pd", "Te", "Te", "Te", "Te", "Te", "Te", "Te", "Te", "Te", "Te", "Te", "Te", "Te", "Te", "Te", "Te", "Te", "Te", "Te", "Te", "Te", "Te", "Te", "Te", "Pd", "Pd", "Pd", "Pd", "Pd", "Pd", "Pd", "Pd", "Pd", "Pd", "Pd", "Pd", "Te", "Te", "Te", "Te", "Te", "Te", "Te", "Te", "Te", "Te", "Te", "Te"], "positions_A": [[-11.414, -10.549, 22.879], [-9.584, -7.974, 20.11], [-11.409, -9.014, 18.542], [-9.597, -9.514, 24.447], [-11.391, -6.944, 18.525], [-9.586, -6.44, 24.455], [-11.404, -7.973, 21.98], [-9.583, -5.398, 21.018], [-11.403, -5.4, 22.888], [-9.583, -2.816, 20.136], [-11.397, -3.882, 18.61], [-9.585, -4.37, 24.459], [-11.407, -1.813, 18.528], [-9.597, -1.272, 24.468], [-11.402, -2.815, 22.009], [-9.602, -0.239, 21.027], [-7.781, -10.551, 22.879], [-5.947, -7.979, 20.113], [-7.771, -8.992, 18.512], [-5.963, -9.514, 24.447], [-7.752, -6.922, 18.564], [-5.951, -6.442, 24.457], [-7.77, -7.978, 21.98], [-5.949, -5.401, 21.017], [-7.768, -5.402, 22.889], [-5.952, -2.825, 20.139], [-7.77, -3.839, 18.542], [-5.952, -4.371, 24.461], [-7.759, -1.769, 18.588], [-5.965, -1.275, 24.466], [-7.772, -2.822, 22.008], [-5.962, -0.242, 21.029], [-7.781, -0.24, 22.895], [-5.978, 2.332, 20.122], [-7.809, 1.279, 18.583], [-5.965, 0.796, 24.466], [-7.79, 3.348, 18.52], [-5.964, 3.88, 24.448], [-7.789, 2.34, 21.992], [-5.964, 4.913, 21.006], [-4.145, -10.549, 22.879], [-2.314, -7.969, 20.111], [-4.124, -9.013, 18.537], [-2.328, -9.512, 24.447], [-4.133, -6.943, 18.526], [-2.314, -6.439, 24.457], [-4.134, -7.974, 21.981], [-2.319, -5.398, 21.018], [-4.134, -5.401, 22.892], [-2.314, -2.817, 20.145], [-4.122, -3.831, 18.546], [-2.315, -4.368, 24.459], [-4.137, -1.762, 18.609], [-2.328, -1.274, 24.469], [-4.137, -2.823, 22.01], [-2.328, -0.24, 21.028], [-4.146, -0.242, 22.899], [-2.347, 2.333, 20.126], [-4.163, 1.316, 18.521], [-2.33, 0.797, 24.468], [-4.162, 3.386, 18.571], [-2.329, 3.88, 24.448], [-4.157, 2.333, 21.993], [-2.328, 4.912, 21.008], [-0.511, -0.238, 22.9], [1.291, 2.342, 20.126], [-0.528, 1.289, 18.572], [1.307, 0.799, 24.465], [-0.539, 3.358, 18.538], [1.306, 3.882, 24.449], [-0.52, 2.339, 21.994], [1.307, 4.916, 21.006], [-7.966, -2.423, 15.096], [-4.021, -1.13, 15.111], [-0.065, 0.147, 15.124], [-8.894, -6.276, 15.145], [-4.953, -4.997, 15.13], [-1.016, -3.704, 15.105], [-9.763, -10.155, 15.173], [-5.84, -8.855, 15.156], [-1.914, -7.573, 15.146], [-10.658, -14.022, 15.122], [-6.712, -12.736, 15.14], [-2.789, -11.439, 15.164], [-7.252, -4.62, 13.732], [-3.32, -3.325, 13.725], [-10.276, -2.037, 13.718], [-8.149, -8.474, 13.77], [-4.216, -7.192, 13.752], [-11.19, -5.904, 13.743], [-9.032, -12.336, 13.76], [-5.098, -11.046, 13.769], [-12.07, -9.766, 13.772], [-6.329, -0.744, 13.723], [-6.012, -14.919, 13.739], [-12.979, -13.625, 13.754], [-5.627, -2.939, 12.377], [-1.683, -1.646, 12.382], [-8.644, -0.346, 12.385], [-6.523, -6.811, 12.402], [-2.596, -5.518, 12.388], [-9.56, -4.235, 12.381], [-7.409, -10.652, 12.416], [-3.47, -9.376, 12.413], [-10.451, -8.091, 12.409], [-8.322, -14.521, 12.394], [-4.382, -13.227, 12.404], [-11.343, -11.944, 12.416], [-7.875, -2.577, 9.907], [-3.938, -1.289, 9.907], [0.0, 0.0, 9.907], [-8.784, -6.444, 9.907], [-4.846, -5.155, 9.907], [-0.909, -3.866, 9.907], [-9.692, -10.31, 9.907], [-5.755, -9.021, 9.907], [-1.817, -7.732, 9.907], [-10.601, -14.176, 9.907], [-6.664, -12.887, 9.907], [-2.726, -11.598, 9.907], [-7.168, -4.725, 8.553], [-3.231, -3.436, 8.553], [-10.197, -2.148, 8.553], [-8.077, -8.591, 8.553], [-4.14, -7.303, 8.553], [-11.106, -6.014, 8.553], [-8.986, -12.457, 8.553], [-5.048, -11.169, 8.553], [-12.014, -9.88, 8.553], [-6.26, -0.859, 8.553], [-5.957, -15.035, 8.553], [-12.923, -13.746, 8.553], [-5.553, -3.007, 7.159], [-1.615, -1.718, 7.159], [-8.582, -0.43, 7.159], [-6.462, -6.873, 7.159], [-2.524, -5.584, 7.159], [-9.49, -4.296, 7.159], [-7.37, -10.739, 7.159], [-3.433, -9.45, 7.159], [-10.399, -8.162, 7.159], [-8.279, -14.605, 7.159], [-4.341, -13.317, 7.159], [-11.308, -12.028, 7.159]]}}], "notes_on_the_results": {"notes": ["in the slab's own method the sheet's conduction edge lies at +0.04 eV from the Fermi level, so with 0.1 eV of smearing electrons enter that band and hold the Fermi level there; the electron barrier uses HSE06's edge with its spin–orbit shift, which lies at +0.21 eV from that one"]}, "run_times": ["starting structure from the learned potential PET-MAD, 2 runs (62 to 144 atoms): 51 to 54 s each on 16 vCPUs (AMD EPYC).", "r²SCAN+rVV10 relaxation in our DFT code (62 atoms): 230 s on 16 vCPUs (AMD EPYC).", "r²SCAN+rVV10 single point in our DFT code (62 atoms): 307 s on 16 vCPUs (AMD EPYC).", "r²SCAN+rVV10 single points on the whole and its two parts in our DFT code (62 atoms): 114 s on 16 vCPUs (AMD EPYC).", "r²SCAN+rVV10 relaxation in our DFT code (144 atoms): 1,015 s on 60 vCPUs (AMD EPYC).", "r²SCAN+rVV10 single point in our DFT code (144 atoms): 743 s on 60 vCPUs (Intel Xeon).", "r²SCAN+rVV10 single points on the whole and its two parts in our DFT code (144 atoms): 255 s on 60 vCPUs (AMD EPYC)."]}